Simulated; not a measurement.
{"formula": "CaLa2NpN4", "space_group": "Fmm2", "property": "effective masses", "method": {"name": "r²SCAN without spin–orbit coupling or phonons, as the bare bands' conductivity masses, averaged over each edge's carriers at 300 K", "program": "The DFT code and BoltzTraP2 26.3.1", "known_error": "We have no test on magnets or on f bands, whose masses depend strongly on the functional."}, "notes": ["A carrier's mass is the harmonic mean over directions.", "The distance to the next band is the least at one k-point, among the states within 0.1 eV of the edge.", "The masses are averaged over magnetic domains.", "A density-of-states mass is that of one band with both spins which would hold as many carriers.", "The moments are held in their order, which a real crystal may have lost at 300 K. Another order, even of nearly the same energy, can halve or double a heavy mass.", "In reality an actinide's 5f bands are much changed by spin–orbit coupling and by correlation, which are left out, so the figures for any edge that is made of them are only a rough guide.", "Coordinates of k are in the reciprocal axes of the conventional cell.", "The remaining notes are on the crystal's structure and ground state.", "A partly filled 5f shell has several states in r²SCAN, and a calculation can end in one that is up to 0.1 eV per atom above the lowest, with another gap and another ranking of the magnetic orders.", "The ground state's moments on neptunium are the spins alone, without the orbital moments that spin–orbit coupling brings. The real moments on neptunium, and their order, may be quite different, or they may vanish.", "r²SCAN puts the filled 5f levels of neptunium too high and the empty ones too low, so the real gap may be much wider than r²SCAN's.", "With spin–orbit coupling a gap in r²SCAN is usually too narrow, so it needn't be nearer the real one than the gap without.", "r²SCAN can choose the wrong magnetic order, or give one to a crystal that really has none."], "caution": "Some of these results are doubtful; see the notes after them.", "values": {"electron_mass_mₑ": 0.75, "electron_masses_by_direction_mₑ": {"along c": 0.49, "along a": 0.55, "along b": 6.6}, "electron_density_of_states_mass_mₑ": 0.72, "effective_density_of_conduction_states_at_300_K_per_cm3": 1.5e+19, "conduction_bottom_at": "Γ", "distance_to_the_next_conduction_band_of_its_spin_eV": 0.68, "distance_to_the_conduction_bottom_of_the_other_spin_eV": 0.22, "hole_mass_mₑ": 2.6, "hole_masses_by_direction_mₑ": {"along a": 1.4, "along c": 3.4, "along b": 7.0}, "hole_density_of_states_mass_mₑ": 4.1, "effective_density_of_valence_states_at_300_K_per_cm3": 2e+20, "valence_top_at": "near k = (0.35, 0.02, 0.04)", "distance_to_the_next_valence_band_of_its_spin_eV": 0.01, "distance_to_the_valence_top_of_the_other_spin_eV": 0.96}, "structure": {"cell": {"a": 7.302, "b": 10.283, "c": 7.306}, "sites": [["Ca", "4a", 0, 0, 0], ["La", "8b", 0.25, 0.25, 0.2445], ["Np", "4a", 0, 0, 0.4864], ["N", "8c", 0, 0.2211, 0.4991], ["N", "8d", 0.2339, 0, 0.2812]], "relaxed_in": "r²SCAN", "starting_structure": "a calculated one from the Alexandria database"}, "ground_state": {"method": "r²SCAN", "program": "dft", "energy_above_hull_meV_per_atom": 40, "magnetic_order": "ferromagnetic", "kind_of_order_is_decided_in_this_method": false}, "notes_on_the_results": {"notes": ["Spin–orbit coupling, which is left out, takes much of r²SCAN's gap, so the real masses may be far from these, and even several times lighter.", "HSE06 puts the valence top at zone-boundary point k = (0, 1, 0), so the holes' masses may differ from these.", "The gap of these bands, 0.13 eV, is well under HSE06's, 0.94, so their edges may be other states than the real ones, or have other shapes.", "The remaining notes are on the crystal's structure and ground state.", "The magnetic order is undecided, since an order that lay near or below parallel spins in rougher runs has no final run on this structure.", "A distortion to a lower symmetry shifts atoms by up to 0.04 Å, which is averaged out in the structure that is given."]}, "run_times": {"this_property": ["r²SCAN single point with band energies, 6 runs (8 atoms, 294 k-points, spin-polarised): from 88 s (bands at 320 k-points) to 2.6 min (bands at 288 k-points) on 16 vCPUs (Intel Xeon), summing to 12 min.", "BoltzTraP2, band interpolation and Boltzmann transport (8 atoms, 5 bands, 721 irreducible k-points): 23 s on 4 vCPUs (AMD EPYC).", "Together these used 3.4 vCPU-hours."]}}